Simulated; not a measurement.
{"formula": "HfSi2", "space_group": "P6_222", "property": "relaxed structure and formation energy", "method": {"name": "r²SCAN", "program": "dft", "known_error": "On alloys and other crystals with few anions or none in our tests, it missed measured formation enthalpies by 0.05 eV per atom and volumes by 1.5% on average. Its competing phases and elements may have used any of our builds. Put on one zero, their energies agreed within 0.13 meV per atom in nine of ten, but about one magnetic run in fifty ended in another state."}, "notes": ["A learned potential took the relaxation's first steps, and DFT finished it. No distortion of lower symmetry was looked for, except any that an order of spins or orbitals brings, so the crystal may be unstable against one.", "The values with spin–orbit coupling rest on a further run, with no atom moved. All the others leave it out.", "The hull is built from a list of measured and predicted phases of these elements, in the same method. Most of those were relaxed by a learned potential and then loosely by DFT, which in a few left the potential's cell as it was.", "In our tests the cohesive energies of 22 transition metals missed by 0.4 eV per atom on average, and a compound carries its elements' errors in proportion.", "The states at the Fermi level are averaged over about 0.1 eV.", "The formation energy is relative to hcp Hf and diamond Si."], "values": {"formation_energy_eV_per_atom": -0.46, "energy_above_hull_meV_per_atom": 112, "cohesive_energy_eV_per_atom": 5.69, "band_gap_eV": 0.0, "states_at_fermi_level_per_eV_per_atom": 0.33, "unenhanced_sommerfeld_coefficient_mJ_per_K2_per_mol_of_atoms": 0.78, "density_g_per_cm3": 8.11, "volume_Å3_per_atom": 16.01, "magnetic_order": "none", "formation_energy_with_spin_orbit_eV_per_atom": -0.461, "band_gap_with_spin_orbit_eV": 0.0, "states_at_fermi_level_with_spin_orbit_per_eV_per_atom": 0.33, "dimensions_of_bonding": 3, "is_polar": false, "nearest_neighbours_Å": {"Si–Si": 2.65, "Hf–Si": 2.71}, "neighbours": {"Hf": "10 Si (4 at 2.71, 4 at 2.82 and 2 at 2.92 Å) and 4 Hf at 3.36 Å", "Si": "5 Si (2 at 2.65, 1 at 2.71 and 2 at 2.92 Å) and 5 Hf (2 at 2.71, 2 at 2.82 and 1 at 2.92 Å)"}, "lowest_mixture_of_other_formulas": [{"formula": "HfSi", "space_group": "Pnma", "share_of_atoms": 0.667, "formation_energy_eV_per_atom": -0.857, "structure_is_from": "the Materials Project"}, {"formula": "Si", "share_of_atoms": 0.333}], "energy_above_that_mixture_meV_per_atom": 112}, "measured": ["Measured on HfSi2 (Cmcm): band gap 0 eV (metallic, no gap).", "Measured on HfSi2 (Cmcm): density 8 g/cm³.", "Measured on HfSi2 (orthorhombic, Cmcm): density 8.03 g/cm³ (theoretical (X-ray) density).", "Measured on HfSi2 (Cmcm): density 8.03 g/cm³ (theoretical density).", "Measured on HfSi2 (Cmcm): volume 16.23 Å³/atom (diffraction)."], "structure": {"cell": {"a": 4.935, "c": 6.83}, "sites": [["Hf", "3c", 0.5, 0, 0], ["Si", "6i", 0.1585, 0.317, 0]], "relaxed_in": "r²SCAN", "before_relaxation": {"source": "a calculated one from the Alexandria database", "space_group": "P6_222", "cell": {"a": 4.96, "c": 6.855}, "sites": [["Hf", "3c", 0.5, 0, 0], ["Si", "6i", 0.1596, 0.3192, 0]]}}, "notes_on_the_results": {"notes": ["Another structure of this formula, a measured one (COD 1538646) in space group Cmcm, lies 102 meV per atom below the crystal. That structure has a formation energy of −0.562 eV per atom and 16.2 Å³ per atom, and is listed with 6 atoms in its primitive cell. On its own mesh of k-points, that structure's gap is zero in r²SCAN.", "The relaxed crystal is itself among the listed phases, one built by analogy with a form of HfSn₂.", "No lower state came from starting with parallel spins."]}, "run_times": {"relaxation_and_ground_state": ["The learned potential PET-MAD, first guess at the structure, which DFT may not use (9 atoms): 8 s on 4 vCPUs (AMD EPYC).", "r²SCAN single point, 5 runs (9 atoms): from 8 s (245 k-points, light settings) to 19 s (800 k-points) on 4 vCPUs (AMD EPYC), summing to 61 s.", "r²SCAN relaxation (9 atoms, 384 k-points, 6 steps): 24 s on 4 vCPUs (AMD EPYC).", "r²SCAN single point with band energies (9 atoms, 384 k-points, bands at 146 k-points): 24 s on 4 vCPUs (AMD EPYC).", "r²SCAN single point with density of states (9 atoms, 180 k-points, 1,440-point k-mesh for the density of states): 17 s on 4 vCPUs (AMD EPYC).", "r²SCAN+SOC single point with density of states (9 atoms, 180 k-points, 1,440-point k-mesh for the density of states): 24 s on 16 vCPUs (AMD EPYC).", "Together these used 15 vCPU-minutes."]}}